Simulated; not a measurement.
{"formula": "Zn2VN3", "space_group": "Cmc2_1", "property": "point defect", "of": {"defect": "Li on Zn's site"}, "method": {"name": "HSE06 supercell at one k-point, with the atoms held where r²SCAN left them after a search in PBEsol, and corrected for its size", "program": "VASP 6.6.1, with our DFT code for the band gap and the permittivities, and pydefect 0.10.1 for the correction"}, "notes": ["Charges from +1 to −1 were calculated, in a supercell of 72 atoms whose images lie 9.5 Å apart. There, at one mean-value k-point, away from Γ, VASP relaxed nine defect structures with PBEsol, and then, with r²SCAN, the best at each charge that the defect held. A relaxation stops, often at its first step in the second functional, once it is predicted to gain under 4 meV more in the first or 8 meV in the second, and that gain is counted. One that runs out of steps may have up to 50 meV left. The size correction (after Kumagai and Oba) uses a static permittivity of 14.6 to 17.3 by axis.", "Only the nearest neighbours are listed, so longer bonds may be left out.", "A shallow level's depth isn't the hybrid's own, since the model takes its mass and permittivity from the study in r²SCAN.", "The remaining notes are on the crystal's structure and ground state.", "The gap in r²SCAN is typically 20 to 30% too narrow, by our tests."], "caution": "Some of these results are doubtful; see the notes after them.", "values": {"host_band_gap_eV": 2.35, "stable_charges": [0, -1], "transition_levels": [{"charges": "0/-1", "above_valence_band_eV": 0.06, "below_conduction_band_eV": 2.29, "kind": "shallow acceptor"}]}, "structure": {"cell": {"a": 9.475, "b": 5.555, "c": 5.225}, "sites": [["Zn", "8b", 0.1665, 0.1642, 0], ["V", "4a", 0, 0.337, 0.4885], ["N", "4a", 0, 0.3548, 0.8453], ["N", "8b", 0.1524, 0.1803, 0.3869]], "relaxed_in": "r²SCAN", "starting_structure": "a calculated one from the Materials Project"}, "ground_state": {"method": "r²SCAN", "program": "our DFT code", "energy_above_hull_meV_per_atom": 0, "magnetic_order": "none"}, "notes_on_the_results": {"notes": ["VASP then ran HSE06 on two of the defect's structures and on the perfect cell, with the atoms held. Those are the states that were stable in r²SCAN or might become so, and the hybrid hasn't tested any other charge. The valence-band top is the perfect cell's highest level, moved by r²SCAN's step from its k-point to the true top, and the gap of 2.3 eV is HSE06's by our DFT code.", "As the Fermi level rises through the gap, the defect's charge goes from 0 to −1. (0/−1) is shallow: no deeper state of its hole was found, and a hydrogen-like model with a calculated band mass of 1.1 free-electron masses binds it by roughly 0.057 eV. No positive state was found to be stable in the gap.", "Counting from the valence-band top, the study from r²SCAN's energies, in the same gap, has (0/−1) shallow, about 0.057 eV from the valence-band top by a hydrogen-like model.", "At a charge of −1, it has 4 N at 2.06 to 2.11 Å, where Zn had 4 N at 2.01 to 2.06 Å.", "In HSE06 some of the charge is in a band at a charge of 0, so that state is left out.", "These further numbers aren't settled. A state at a charge of 0 isn't counted, since some of the charge is in a band. If it is counted, then by HSE06's own states, at 0 and −1, (0/−1) lies 0.16 eV above the valence-band top. The energy of so spread a hole depends on the cell. At its one k-point, the perfect crystal's highest filled level lies 0.15 eV below the valence-band top, and the hole gains up to 0.16 eV by exchange with itself."], "on_the_method": {"known_error": "Only two deep acceptors' levels were checked, which were 0.06 and 0.13 eV deeper than measured."}}, "run_times": {"this_property": ["Our DFT code, r²SCAN single point (12 atoms, 72 k-points): 14 s on 4 vCPUs (Intel Xeon).", "Our DFT code, HSE06 single point with band energies (12 atoms, 5×5×5 k-mesh, bands at 5 k-points): 86 s on 16 vCPUs (AMD EPYC).", "Our DFT code, r²SCAN single point with band energies (12 atoms, 126 k-points, bands at 4 k-points): 11 s on 4 vCPUs (Intel Xeon 6975P-C).", "Our DFT code, r²SCAN DFPT Γ-point phonons, permittivity and Born charges with their ground state (12 atoms, 5×5×5 k-mesh, further k-points of its own for the field's response): 2.1 min on 4 vCPUs (Intel Xeon 6975P-C).", "pydefect, finite-size charge corrections, 13 runs: 2 to 3 s each on 4 vCPUs, summing to 28 s.", "Its runs, timed or not, include those on the perfect crystal, and the semilocal search for the defect's structures."]}}